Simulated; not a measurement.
{"formula": "MgMn3TiO8", "space_group": "C2/m", "property": "magnetic ordering temperature, exchange couplings and magnons", "method": {"name": "r²SCAN+U (U = 1.7 eV on Mn and 1.4 eV on Ti) fit to collinear orders' energies, with a classical Monte Carlo", "program": "The DFT code and UppASD 6.0.2", "known_error": "On oxides and fluorides with a U it was mostly too low, and came within a quarter of the measured ordering temperature for 7 of 9 in our first test but only 1 of 11 in a second, where it gave 0.1 to 2 times the measured one, and it was far too high for a ferromagnetic iodide."}, "notes": ["The couplings are from the energies of collinear orders, with the relaxed crystal held. 25 runs were made, in cells of up to 26 atoms. The k-meshes have 32 to 64 points.", "The magnons are from linear spin-wave theory without anisotropy.", "The Curie–Weiss temperature is much rougher than an ordering temperature, and can have the wrong sign where couplings compete.", "A coupling's neighbours are the number of such pairs that an atom of its first site has, on average.", "With a U the couplings and magnons may still be too strong. Classical spins order too low, which can hide that in the temperature.", "An element's sites are numbered as they come in the structure.", "The remaining notes are on the crystal's structure and ground state.", "In our tests on oxides of divalent Mn or Ni, the gap in r²SCAN with a U was mostly too narrow, by up to 1.8 eV.", "r²SCAN+U can choose the wrong magnetic order, or give one to a crystal that really has none."], "caution": "The crystal's structure or ground state is in some doubt; see the notes after the results.", "values": {"neel_temperature_K": 46, "mean_field_temperature_K": 99, "curie_weiss_temperature_K": -21, "model_keeps_the_order": true, "magnon_bandwidth_meV": 37, "fastest_magnon_speed_km_per_s": 2.7, "slowest_magnon_speed_km_per_s": 1.5, "mean_spins_with_what_they_induce_μB": {"Mn1": 5.0, "Mn2": 3.0}, "chief_couplings": [{"pair": "Mn2–Mn2", "distance_Å": 2.91, "neighbours": 2, "spins": "parallel", "J_meV": 11.5}, {"pair": "Mn2–Mn2", "distance_Å": 5.08, "neighbours": 2, "spins": "opposed", "J_meV": 0.07}, {"pair": "Mn2–Mn2", "distance_Å": 5.38, "neighbours": 2, "spins": "parallel", "J_meV": -0.1}, {"pair": "Mn2–Mn2", "distance_Å": 5.83, "neighbours": 2, "spins": "parallel", "J_meV": -1.6}, {"pair": "Mn2–Mn2", "distance_Å": 5.86, "neighbours": 2, "spins": "opposed", "J_meV": -0.8}, {"pair": "Mn2–Mn2", "distance_Å": 5.86, "neighbours": 2, "spins": "opposed", "J_meV": -0.25}, {"pair": "Mn2–Mn2", "distance_Å": 6.12, "neighbours": 2, "spins": "parallel", "J_meV": -0.19}, {"pair": "Mn1–Mn2", "distance_Å": 3.06, "neighbours": 4, "spins": "opposed", "J_meV": -3.8}, {"pair": "Mn1–Mn2", "distance_Å": 5.13, "neighbours": 4, "spins": "opposed", "J_meV": -0.13}, {"pair": "Mn1–Mn2", "distance_Å": 5.21, "neighbours": 4, "spins": "parallel", "J_meV": -0.11}, {"pair": "Mn1–Mn1", "distance_Å": 6.12, "neighbours": 4, "spins": "parallel", "J_meV": -0.4}, {"pair": "Mn1–Mn1", "distance_Å": 6.21, "neighbours": 2, "spins": "opposed", "J_meV": -0.45}]}, "structure": {"cell": {"a": 10.163, "b": 5.827, "c": 6.212, "beta": 124.22}, "sites": [["Mg", "2a", 0, 0, 0], ["Mn", "2d", 0, 0.5, 0.5], ["Mn", "4e", 0.25, 0.25, 0], ["Ti", "2b", 0, 0.5, 0], ["O", "4i", 0.2457, 0, 0.1953], ["O", "4i", 0.2637, 0, 0.8089], ["O", "8j", 0.0238, 0.2635, 0.8022]], "relaxed_in": "r²SCAN+U (U = 1.7 eV on Mn and 1.4 eV on Ti)", "starting_structure": "a calculated one from the Materials Project"}, "ground_state": {"method": "r²SCAN+U", "program": "dft", "energy_above_hull_meV_per_atom": 102, "magnetic_order": "antiferromagnetic"}, "notes_on_the_results": {"notes": ["They are fitted to E = −Σ J e·e over pairs of unit vectors, so a positive J favours parallel spins. There are 16 couplings, out to 6.2 Å, which take in those of longer bonds. Of the couplings, 4 are too small to tell from none, and taken as none. The fit misses the energies by 0.05 meV per spin, where those energies span 22 meV per spin.", "All of one atom's couplings add up to: Mn1 +14.7, Mn2 +28.9 meV. In such a sum each counts as positive where it favours this order. In the model, parallel spins lie 12 meV per spin above this order, with the structure held.", "In the model this order is stable against every small turn, so no spiral, canting or other order lies lower.", "With the same couplings, quantum spins that all had one S would have mean-field and Curie–Weiss temperatures (S + 1)/S times as large as these classical ones. But the model's moments differ in size, and if the real spins do too, no such factor holds.", "The remaining notes are on the crystal's structure and ground state.", "Another structure of this formula, one from the Materials Project in space group Cm, lies 10 meV per atom below the crystal.", "In rougher runs, whose k-points may differ, another magnetic order lies only 1.3 meV per Mn above the one that is given, and has a gap in r²SCAN+U that is about 0.3 eV narrower."]}, "run_times": {"this_property": ["r²SCAN+U single point, 10 runs (spin-polarised): from 17 s (13 atoms, 4×4×4 k-mesh) to 55 s (26 atoms, 32 k-points) on 4 vCPUs (Intel Xeon), summing to 5.6 min.", "r²SCAN+U single point, 15 runs (26 atoms, spin-polarised): from 7 s (36 k-points) to 22 s (32 k-points) on 16 vCPUs, summing to 3.6 min.", "UppASD, classical Heisenberg Monte Carlo temperature scan with the model's ground state and spin waves (6 spins and 58 couplings per cell, supercells of some thousands of spins): 19 s on 16 vCPUs (AMD EPYC).", "Together these used 85 vCPU-minutes."]}}